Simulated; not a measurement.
{"series": "on α-cristobalite SiO₂(101) with 4.9 single silanols per nm²: first M(acac)₃ binds at O–H and loses acac as Hacac; and in this step H₂O replaces the grafted group's acac with OH, releasing Hacac", "what_changes": "the central atom M", "about": "These values are gathered from the members' own records, and the series may have further members that aren't given here. A pair of members is compared in the methods that have both. The methods disagree on it if two put it in opposite orders, each by more than any stated margin, and it's otherwise too close to tell if one is within that margin. Signs are counted likewise. A percentage is null where the mean size is within the margin. Agreement between methods doesn't show that they're right.", "quantities": [{"quantity": "the barrier from the lowest earlier minimum on the surface to the saddle, in eV", "methods_and_checks": ["Plane-wave PAW DFT on slabs in the DFT code, with no zero-point terms. A learned potential proposed the structures, r²SCAN+rVV10 converged them, and any other method is a single point on those. This sort of step missed our check against measurements. Against 4 measured apparent activation energies, of silanes with silica's OH and of water with Al–CH₃, with zero-point terms added, r²SCAN+rVV10 was off by 0.27 eV on average (31% of their mean size), and too low in 2. On the same structures the error was 0.26 eV (30%) in HSE06-D3(BJ), 0.28 eV (33%) in rev-vdW-DF2, 0.48 eV (56%) in RPBE. Of 5 differences over 0.3 eV between those cases, r²SCAN+rVV10 had the right sign in 3, and was off by 0.45 eV (55%) on average. One reference was measured in supercritical CO₂, and one is our slope through two measured rates. No barrier of a metal precursor, or on a nitride, was checked. As a rough test of energies, one molecule's ligand exchanges in r²SCAN+rVV10 released this share of a whole cycle's measured heat, which includes the film's condensation: 72% for Al₂O₃. RPBE has no dispersion term, so can put a state that dispersion binds, as it does a large adsorbed molecule, far too high. The methods' agreement is therefore also counted without it."], "members": [{"member": "Co", "note": "Its own record lists a doubt.", "r²SCAN+rVV10": 1.0, "HSE06-D3(BJ)": 1.04, "rev-vdW-DF2": 0.96, "RPBE": 1.15}, {"member": "Cr", "note": "Its own record lists a doubt. Its largest rise ends at a product far above its lowest. Its saddle is very loose, or another motion's.", "r²SCAN+rVV10": 1.13, "HSE06-D3(BJ)": 1.17, "rev-vdW-DF2": 1.11, "RPBE": 1.1, "ωB97M-V": 1.12}, {"member": "Fe", "note": "Its own record lists a doubt.", "r²SCAN+rVV10": 0.98, "HSE06-D3(BJ)": 1.0, "rev-vdW-DF2": 0.9, "RPBE": 0.6, "ωB97M-V": 1.07}], "agreement": {"margin": 0.03, "all methods but RPBE": {"on_each_member's_sign": {"agree": 3, "disagree": 0}, "on_each_pair's_order": {"agree": 2, "disagree": 0, "too_close_to_tell": 1}}, "all methods": {"on_each_member's_sign": {"agree": 3, "disagree": 0}, "on_each_pair's_order": {"agree": 1, "disagree": 1, "too_close_to_tell": 1}}, "HSE06-D3(BJ) against r²SCAN+rVV10": {"on_each_member's_sign": {"agree": 3, "disagree": 0}, "on_each_pair's_order": {"agree": 2, "disagree": 0, "too_close_to_tell": 1}, "mean_difference": 0.0333, "mean_absolute_difference_as_percent_of_the_mean_size": 3.2, "mean_absolute_difference_in_changes_between_members_as_percent_of_their_mean_size": 13.3}, "rev-vdW-DF2 against r²SCAN+rVV10": {"on_each_member's_sign": {"agree": 3, "disagree": 0}, "on_each_pair's_order": {"agree": 2, "disagree": 0, "too_close_to_tell": 1}, "mean_difference": -0.0467, "mean_absolute_difference_as_percent_of_the_mean_size": 4.5, "mean_absolute_difference_in_changes_between_members_as_percent_of_their_mean_size": 40.0}, "ωB97M-V against r²SCAN+rVV10": {"on_each_member's_sign": {"agree": 2, "disagree": 0}, "on_each_pair's_order": {"agree": 1, "disagree": 0}, "mean_difference": 0.04, "mean_absolute_difference_as_percent_of_the_mean_size": 4.7, "mean_absolute_difference_in_changes_between_members_as_percent_of_their_mean_size": 66.7}, "RPBE against r²SCAN+rVV10": {"on_each_member's_sign": {"agree": 3, "disagree": 0}, "on_each_pair's_order": {"agree": 1, "disagree": 1, "too_close_to_tell": 1}, "mean_difference": -0.0867, "mean_absolute_difference_as_percent_of_the_mean_size": 18.0, "mean_absolute_difference_in_changes_between_members_as_percent_of_their_mean_size": 353.3}}}, {"quantity": "the largest rise on the whole way from the reactants to the products, any desorption included, in eV", "methods_and_checks": ["Plane-wave PAW DFT on slabs in the DFT code, with no zero-point terms. A learned potential proposed the structures, r²SCAN+rVV10 converged them, and any other method is a single point on those. This sort of step missed our check against measurements. Against 4 measured apparent activation energies, of silanes with silica's OH and of water with Al–CH₃, with zero-point terms added, r²SCAN+rVV10 was off by 0.27 eV on average (31% of their mean size), and too low in 2. On the same structures the error was 0.26 eV (30%) in HSE06-D3(BJ), 0.28 eV (33%) in rev-vdW-DF2, 0.48 eV (56%) in RPBE. Of 5 differences over 0.3 eV between those cases, r²SCAN+rVV10 had the right sign in 3, and was off by 0.45 eV (55%) on average. One reference was measured in supercritical CO₂, and one is our slope through two measured rates. No barrier of a metal precursor, or on a nitride, was checked. As a rough test of energies, one molecule's ligand exchanges in r²SCAN+rVV10 released this share of a whole cycle's measured heat, which includes the film's condensation: 72% for Al₂O₃. RPBE has no dispersion term, so can put a state that dispersion binds, as it does a large adsorbed molecule, far too high. The methods' agreement is therefore also counted without it."], "members": [{"member": "Co", "note": "Its own record lists a doubt. The program warned of one of its states in rev-vdW-DF2 and RPBE.", "r²SCAN+rVV10": 2.78, "HSE06-D3(BJ)": 2.24, "rev-vdW-DF2": 2.58, "RPBE": 1.47}, {"member": "Cr", "note": "Its own record lists a doubt. Its largest rise ends at a product far above its lowest.", "r²SCAN+rVV10": 2.98, "HSE06-D3(BJ)": 2.81, "rev-vdW-DF2": 2.61, "RPBE": 1.44, "ωB97M-V": 3.02}, {"member": "Fe", "note": "Its own record lists a doubt.", "r²SCAN+rVV10": 1.65, "HSE06-D3(BJ)": 1.55, "rev-vdW-DF2": 1.39, "RPBE": 0.6, "ωB97M-V": 1.65}], "agreement": {"margin": 0.03, "all methods but RPBE": {"on_each_member's_sign": {"agree": 3, "disagree": 0}, "on_each_pair's_order": {"agree": 2, "disagree": 0, "too_close_to_tell": 1}}, "all methods": {"on_each_member's_sign": {"agree": 3, "disagree": 0}, "on_each_pair's_order": {"agree": 2, "disagree": 0, "too_close_to_tell": 1}}, "HSE06-D3(BJ) against r²SCAN+rVV10": {"on_each_member's_sign": {"agree": 3, "disagree": 0}, "on_each_pair's_order": {"agree": 3, "disagree": 0}, "mean_difference": -0.27, "mean_absolute_difference_as_percent_of_the_mean_size": 10.9, "mean_absolute_difference_in_changes_between_members_as_percent_of_their_mean_size": 33.1}, "rev-vdW-DF2 against r²SCAN+rVV10": {"on_each_member's_sign": {"agree": 3, "disagree": 0}, "on_each_pair's_order": {"agree": 2, "disagree": 0, "too_close_to_tell": 1}, "mean_difference": -0.277, "mean_absolute_difference_as_percent_of_the_mean_size": 11.2, "mean_absolute_difference_in_changes_between_members_as_percent_of_their_mean_size": 12.8}, "ωB97M-V against r²SCAN+rVV10": {"on_each_member's_sign": {"agree": 2, "disagree": 0}, "on_each_pair's_order": {"agree": 1, "disagree": 0}, "mean_difference": 0.02, "mean_absolute_difference_as_percent_of_the_mean_size": 0.9, "mean_absolute_difference_in_changes_between_members_as_percent_of_their_mean_size": 3.0}, "RPBE against r²SCAN+rVV10": {"on_each_member's_sign": {"agree": 3, "disagree": 0}, "on_each_pair's_order": {"agree": 2, "disagree": 0, "too_close_to_tell": 1}, "mean_difference": -1.3, "mean_absolute_difference_as_percent_of_the_mean_size": 52.6, "mean_absolute_difference_in_changes_between_members_as_percent_of_their_mean_size": 36.8}}}, {"quantity": "the saddle's energy from the gas, in eV", "methods_and_checks": ["Plane-wave PAW DFT on slabs in the DFT code, with no zero-point terms. A learned potential proposed the structures, r²SCAN+rVV10 converged them, and any other method is a single point on those. This sort of step missed our check against measurements. Against 4 measured apparent activation energies, of silanes with silica's OH and of water with Al–CH₃, with zero-point terms added, r²SCAN+rVV10 was off by 0.27 eV on average (31% of their mean size), and too low in 2. On the same structures the error was 0.26 eV (30%) in HSE06-D3(BJ), 0.28 eV (33%) in rev-vdW-DF2, 0.48 eV (56%) in RPBE. Of 5 differences over 0.3 eV between those cases, r²SCAN+rVV10 had the right sign in 3, and was off by 0.45 eV (55%) on average. One reference was measured in supercritical CO₂, and one is our slope through two measured rates. No barrier of a metal precursor, or on a nitride, was checked. As a rough test of energies, one molecule's ligand exchanges in r²SCAN+rVV10 released this share of a whole cycle's measured heat, which includes the film's condensation: 72% for Al₂O₃. RPBE has no dispersion term, so can put a state that dispersion binds, as it does a large adsorbed molecule, far too high. The methods' agreement is therefore also counted without it."], "members": [{"member": "Co", "note": "Its own record lists a doubt.", "r²SCAN+rVV10": 0.09, "HSE06-D3(BJ)": 0.19, "rev-vdW-DF2": 0.14, "RPBE": 0.61}, {"member": "Cr", "note": "Its own record lists a doubt. Its largest rise ends at a product far above its lowest. Its saddle is very loose, or another motion's.", "r²SCAN+rVV10": 0.24, "HSE06-D3(BJ)": 0.34, "rev-vdW-DF2": 0.3, "RPBE": 0.72, "ωB97M-V": 0.32}, {"member": "Fe", "note": "Its own record lists a doubt.", "r²SCAN+rVV10": 0.11, "HSE06-D3(BJ)": 0.21, "rev-vdW-DF2": 0.12, "RPBE": 0.25, "ωB97M-V": 0.3}], "agreement": {"margin": 0.03, "all methods but RPBE": {"on_each_member's_sign": {"agree": 3, "disagree": 0}, "on_each_pair's_order": {"agree": 1, "disagree": 0, "too_close_to_tell": 2}}, "all methods": {"on_each_member's_sign": {"agree": 3, "disagree": 0}, "on_each_pair's_order": {"agree": 1, "disagree": 0, "too_close_to_tell": 2}}, "HSE06-D3(BJ) against r²SCAN+rVV10": {"on_each_member's_sign": {"agree": 3, "disagree": 0}, "on_each_pair's_order": {"agree": 2, "disagree": 0, "too_close_to_tell": 1}, "mean_difference": 0.1, "mean_absolute_difference_as_percent_of_the_mean_size": 68.2, "mean_absolute_difference_in_changes_between_members_as_percent_of_their_mean_size": 0.0}, "rev-vdW-DF2 against r²SCAN+rVV10": {"on_each_member's_sign": {"agree": 3, "disagree": 0}, "on_each_pair's_order": {"agree": 2, "disagree": 0, "too_close_to_tell": 1}, "mean_difference": 0.04, "mean_absolute_difference_as_percent_of_the_mean_size": 27.3, "mean_absolute_difference_in_changes_between_members_as_percent_of_their_mean_size": 33.3}, "ωB97M-V against r²SCAN+rVV10": {"on_each_member's_sign": {"agree": 2, "disagree": 0}, "on_each_pair's_order": {"agree": 0, "disagree": 0, "too_close_to_tell": 1}, "mean_difference": 0.135, "mean_absolute_difference_as_percent_of_the_mean_size": 77.1, "mean_absolute_difference_in_changes_between_members_as_percent_of_their_mean_size": 84.6}, "RPBE against r²SCAN+rVV10": {"on_each_member's_sign": {"agree": 3, "disagree": 0}, "on_each_pair's_order": {"agree": 2, "disagree": 0, "too_close_to_tell": 1}, "mean_difference": 0.38, "mean_absolute_difference_as_percent_of_the_mean_size": 259.1, "mean_absolute_difference_in_changes_between_members_as_percent_of_their_mean_size": 253.3}}}, {"quantity": "the adsorption energy, in eV", "methods_and_checks": ["Plane-wave PAW DFT on slabs in the DFT code, with no zero-point terms. A learned potential proposed the structures, r²SCAN+rVV10 converged them, and any other method is a single point on those. This sort of step missed our check against measurements. Against 4 measured apparent activation energies, of silanes with silica's OH and of water with Al–CH₃, with zero-point terms added, r²SCAN+rVV10 was off by 0.27 eV on average (31% of their mean size), and too low in 2. On the same structures the error was 0.26 eV (30%) in HSE06-D3(BJ), 0.28 eV (33%) in rev-vdW-DF2, 0.48 eV (56%) in RPBE. Of 5 differences over 0.3 eV between those cases, r²SCAN+rVV10 had the right sign in 3, and was off by 0.45 eV (55%) on average. One reference was measured in supercritical CO₂, and one is our slope through two measured rates. No barrier of a metal precursor, or on a nitride, was checked. As a rough test of energies, one molecule's ligand exchanges in r²SCAN+rVV10 released this share of a whole cycle's measured heat, which includes the film's condensation: 72% for Al₂O₃. RPBE has no dispersion term, so can put a state that dispersion binds, as it does a large adsorbed molecule, far too high. The methods' agreement is therefore also counted without it."], "members": [{"member": "Co", "note": "Its own record lists a doubt. In its adsorbed state a bond of the surface's own has already changed.", "r²SCAN+rVV10": -0.91, "HSE06-D3(BJ)": -0.85, "rev-vdW-DF2": -0.82, "RPBE": -0.54}, {"member": "Cr", "note": "Its own record lists a doubt. Its largest rise ends at a product far above its lowest.", "r²SCAN+rVV10": -0.89, "HSE06-D3(BJ)": -0.82, "rev-vdW-DF2": -0.81, "RPBE": -0.38, "ωB97M-V": -0.8}, {"member": "Fe", "note": "Its own record lists a doubt.", "r²SCAN+rVV10": -0.86, "HSE06-D3(BJ)": -0.79, "rev-vdW-DF2": -0.77, "RPBE": -0.35, "ωB97M-V": -0.77}], "agreement": {"margin": 0.03, "all methods but RPBE": {"on_each_member's_sign": {"agree": 3, "disagree": 0}, "on_each_pair's_order": {"agree": 1, "disagree": 0, "too_close_to_tell": 2}}, "all methods": {"on_each_member's_sign": {"agree": 3, "disagree": 0}, "on_each_pair's_order": {"agree": 1, "disagree": 0, "too_close_to_tell": 2}}, "HSE06-D3(BJ) against r²SCAN+rVV10": {"on_each_member's_sign": {"agree": 3, "disagree": 0}, "on_each_pair's_order": {"agree": 1, "disagree": 0, "too_close_to_tell": 2}, "mean_difference": 0.0667, "mean_absolute_difference_as_percent_of_the_mean_size": 7.5, "mean_absolute_difference_in_changes_between_members_as_percent_of_their_mean_size": 20.0}, "rev-vdW-DF2 against r²SCAN+rVV10": {"on_each_member's_sign": {"agree": 3, "disagree": 0}, "on_each_pair's_order": {"agree": 1, "disagree": 0, "too_close_to_tell": 2}, "mean_difference": 0.0867, "mean_absolute_difference_as_percent_of_the_mean_size": 9.8, "mean_absolute_difference_in_changes_between_members_as_percent_of_their_mean_size": 20.0}, "ωB97M-V against r²SCAN+rVV10": {"on_each_member's_sign": {"agree": 2, "disagree": 0}, "on_each_pair's_order": {"agree": 0, "disagree": 0, "too_close_to_tell": 1}, "mean_difference": 0.09, "mean_absolute_difference_as_percent_of_the_mean_size": 10.3, "mean_absolute_difference_in_changes_between_members_as_percent_of_their_mean_size": 0.0}, "RPBE against r²SCAN+rVV10": {"on_each_member's_sign": {"agree": 3, "disagree": 0}, "on_each_pair's_order": {"agree": 1, "disagree": 0, "too_close_to_tell": 2}, "mean_difference": 0.463, "mean_absolute_difference_as_percent_of_the_mean_size": 52.3, "mean_absolute_difference_in_changes_between_members_as_percent_of_their_mean_size": 280.0}}}, {"quantity": "the reaction energy, in eV", "methods_and_checks": ["Plane-wave PAW DFT on slabs in the DFT code, with no zero-point terms. A learned potential proposed the structures, r²SCAN+rVV10 converged them, and any other method is a single point on those. This sort of step missed our check against measurements. Against 4 measured apparent activation energies, of silanes with silica's OH and of water with Al–CH₃, with zero-point terms added, r²SCAN+rVV10 was off by 0.27 eV on average (31% of their mean size), and too low in 2. On the same structures the error was 0.26 eV (30%) in HSE06-D3(BJ), 0.28 eV (33%) in rev-vdW-DF2, 0.48 eV (56%) in RPBE. Of 5 differences over 0.3 eV between those cases, r²SCAN+rVV10 had the right sign in 3, and was off by 0.45 eV (55%) on average. One reference was measured in supercritical CO₂, and one is our slope through two measured rates. No barrier of a metal precursor, or on a nitride, was checked. As a rough test of energies, one molecule's ligand exchanges in r²SCAN+rVV10 released this share of a whole cycle's measured heat, which includes the film's condensation: 72% for Al₂O₃. RPBE has no dispersion term, so can put a state that dispersion binds, as it does a large adsorbed molecule, far too high. The methods' agreement is therefore also counted without it."], "members": [{"member": "Co", "note": "Its own record lists a doubt.", "r²SCAN+rVV10": 1.38, "HSE06-D3(BJ)": 1.17, "rev-vdW-DF2": 1.38, "RPBE": 0.54}, {"member": "Cr", "note": "Its own record lists a doubt. Its largest rise ends at a product far above its lowest.", "r²SCAN+rVV10": 1.5, "HSE06-D3(BJ)": 1.48, "rev-vdW-DF2": 1.31, "RPBE": 0.68, "ωB97M-V": 1.61}, {"member": "Fe", "note": "Its own record lists a doubt.", "r²SCAN+rVV10": 0.78, "HSE06-D3(BJ)": 0.75, "rev-vdW-DF2": 0.62, "RPBE": -0.02, "ωB97M-V": 0.87}], "agreement": {"margin": 0.03, "all methods but RPBE": {"on_each_member's_sign": {"agree": 3, "disagree": 0}, "on_each_pair's_order": {"agree": 2, "disagree": 1}}, "all methods": {"on_each_member's_sign": {"agree": 2, "disagree": 0, "too_close_to_tell": 1}, "on_each_pair's_order": {"agree": 2, "disagree": 1}}, "HSE06-D3(BJ) against r²SCAN+rVV10": {"on_each_member's_sign": {"agree": 3, "disagree": 0}, "on_each_pair's_order": {"agree": 3, "disagree": 0}, "mean_difference": -0.0867, "mean_absolute_difference_as_percent_of_the_mean_size": 7.1, "mean_absolute_difference_in_changes_between_members_as_percent_of_their_mean_size": 26.4}, "rev-vdW-DF2 against r²SCAN+rVV10": {"on_each_member's_sign": {"agree": 3, "disagree": 0}, "on_each_pair's_order": {"agree": 2, "disagree": 1}, "mean_difference": -0.117, "mean_absolute_difference_as_percent_of_the_mean_size": 9.6, "mean_absolute_difference_in_changes_between_members_as_percent_of_their_mean_size": 26.4}, "ωB97M-V against r²SCAN+rVV10": {"on_each_member's_sign": {"agree": 2, "disagree": 0}, "on_each_pair's_order": {"agree": 1, "disagree": 0}, "mean_difference": 0.1, "mean_absolute_difference_as_percent_of_the_mean_size": 8.8, "mean_absolute_difference_in_changes_between_members_as_percent_of_their_mean_size": 2.8}, "RPBE against r²SCAN+rVV10": {"on_each_member's_sign": {"agree": 2, "disagree": 0, "too_close_to_tell": 1}, "on_each_pair's_order": {"agree": 3, "disagree": 0}, "mean_difference": -0.82, "mean_absolute_difference_as_percent_of_the_mean_size": 67.2, "mean_absolute_difference_in_changes_between_members_as_percent_of_their_mean_size": 5.6}}}]}